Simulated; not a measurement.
{"formula": "CuVO3", "space_group": "R-3", "property": "point defect", "of": {"defect": "interstitial Cu"}, "method": {"name": "DD-RSH-CAM supercell at one k-point, with the atoms held where r²SCAN left them after a search in PBEsol, and corrected for its size", "program": "VASP 6.6.1, with our DFT code for the band gap and the permittivities, and pydefect 0.10.1 for the correction", "known_error": "This sort of defect wasn't checked systematically, but donors' levels deeper than 0.1 eV were 0.4 eV from measured ones on average, and anion vacancies' 0.2 eV."}, "notes": ["Charges from +3 to −1 were calculated, in a supercell of 80 atoms whose images lie 9.9 Å apart. There, at one mean-value k-point, away from Γ, VASP relaxed eleven defect structures with PBEsol, and then, with r²SCAN, the best at each charge that the defect held. A relaxation stops, often at its first step in the second functional, once it is predicted to gain under 4 meV more in the first or 8 meV in the second, and that gain is counted. One that runs out of steps may have up to 50 meV left. The size correction (after Kumagai and Oba) uses a static permittivity of 17 to 46 by axis.", "Only its likeliest places were calculated, so a lower one may have been missed.", "The remaining notes are on the crystal's structure and ground state.", "r²SCAN puts Cu's and Ag's filled d levels too high, so such a compound's gap is typically 0.8 to 1.5 eV too narrow, and can close."], "caution": "Some of these results are doubtful; see the notes after them.", "structure": {"cell": {"a": 4.929, "c": 14.059}, "sites": [["Cu", "6c", 0, 0, 0.1415], ["V", "6c", 0, 0, 0.3552], ["O", "18f", 0.0078, 0.37, 0.9237]], "relaxed_in": "r²SCAN", "starting_structure": "a calculated one from the Materials Project"}, "values": {"stable_charges": null, "transition_levels": null}, "ground_state": {"method": "r²SCAN", "program": "our DFT code", "energy_above_hull_meV_per_atom": 0, "magnetic_order": "none"}, "notes_on_the_results": {"notes": ["VASP then ran DD-RSH-CAM on two of the defect's structures and on the perfect cell, with the atoms held. Those are the states that were stable in r²SCAN or might become so, and the hybrid hasn't tested any other charge. The valence-band top is the perfect cell's highest level, moved by r²SCAN's step from its k-point to the true top, and the gap of 1.7 eV is DD-RSH-CAM's by our DFT code. DD-RSH-CAM's share of exact exchange falls from 100% at short range to 6% at long range, which is the inverse of the crystal's electronic permittivity, and is half way between at 0.3 Å. Where a band edge is made of d levels whose shell isn't full, DD-RSH-CAM's gap can be far too wide: by 1 to 3 eV in the monoxides from MnO to NiO (Liu et al., 2020, J. Phys.: Condens. Matter 32, 015502). In our tests it is 0.7 eV too wide in TiO₂, whose shell is empty, and in LiCoO₂, whose cobalt has no moment, it is 6.5 eV where HSE06 gives 4.2. In our tests DD-RSH-CAM gives Cu₂O its measured gap, but makes those of CuCl, CuBr and CuI 0.5 to 0.8 eV too wide.", "Its levels in DD-RSH-CAM aren't settled, since not every run finished soundly.", "Counting from the valence-band top, the study from r²SCAN's energies, in HSE06's gap of 1.5 eV, has (+1/0) at 1.05 eV. That puts (+1/0) 0.40 eV below HSE06's conduction-band bottom.", "These further numbers aren't settled. DD-RSH-CAM has only a state at a charge of +1, and so no level."]}, "run_times": {"this_property": ["Our DFT code, r²SCAN DFPT permittivity and Born charges with their ground state (10 atoms, 432 k-points, further k-points of its own for the field's response): 12 s on 16 vCPUs (AMD EPYC).", "Our DFT code, RPA@r²SCAN dielectric matrix at one q-point with its ground state (10 atoms, 9 k-points, 885 empty bands, 150 eV screening cutoff): 16 s on 4 vCPUs (AMD EPYC).", "Our DFT code, DD-RSH-CAM single point (10 atoms, 196 k-points): 51 s on 16 vCPUs (AMD EPYC).", "Our DFT code, DD-RSH-CAM's screened stand-in single point with band energies (10 atoms, 196 k-points, bands at 6 k-points): 1.9 min on 16 vCPUs (AMD EPYC).", "Our DFT code, r²SCAN single point (10 atoms, 98 k-points): 5 s on 4 vCPUs (AMD EPYC).", "Our DFT code, HSE06 single point with band energies (10 atoms, 196 k-points, bands at 6 k-points): 85 s on 16 vCPUs (AMD EPYC).", "Our DFT code, r²SCAN single point with band energies (10 atoms, 200 k-points, bands at 4 k-points): 5 s on 4 vCPUs (AMD EPYC).", "Our DFT code, r²SCAN DFPT Γ-point phonons, permittivity and Born charges with their ground state (10 atoms, 432 k-points, further k-points of its own for the field's response): 3.4 min on 4 vCPUs (Intel Xeon Platinum 8259CL).", "pydefect, finite-size charge corrections, 15 runs: 2 to 3 s each on 4 vCPUs (AMD EPYC), summing to 39 s.", "Its runs, timed or not, include those on the perfect crystal, and the semilocal search for the defect's structures."]}}